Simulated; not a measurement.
{"formula": "V4SbSe8", "space_group": "I-4m2", "property": "band gap", "method": {"name": "HSE06, without phonons or spin–orbit coupling", "program": "dft", "known_error": "In our tests HSE06 left no gap in two magnets that are measured to have one of about 1 eV or more."}, "notes": ["The calculation keeps the crystal's symmetry, so it could miss a gap that needs orbitals or charges to order, or atoms to pair.", "The remaining notes are on the crystal's structure and ground state.", "Without a U, r²SCAN can turn an insulating sulfide or selenide with moments into a metal, as r²SCAN did GaV₄S₈ in our tests, though most such metals had no gap in HSE06 either.", "r²SCAN can give a metal moments that are too large, or that the real one lacks, and can choose the wrong order."], "structure": {"cell": {"a": 7.605, "c": 10.323}, "sites": [["V", "8i", 0.2257, 0, 0.3983], ["Sb", "2a", 0, 0, 0], ["Se", "8i", 0.2376, 0, 0.633], ["Se", "8i", 0.2897, 0, 0.1408]], "relaxed_in": "r²SCAN", "starting_structure": "a calculated one from the Alexandria database"}, "values": {"band_gap_eV": 0.0}, "ground_state": {"method": "r²SCAN", "program": "dft", "energy_above_hull_meV_per_atom": 39, "band_gap_eV": 0.0, "band_gap_with_spin_orbit_eV": 0.0, "magnetic_order": "ferromagnetic"}, "notes_on_the_results": {"notes": ["Neither spin has a gap at the Fermi level in HSE06.", "The remaining notes are on the crystal's structure and ground state.", "The crystal's relaxation began in space group F-43m with 13 atoms in the primitive cell, and didn't keep that symmetry."]}, "run_times": {"this_property": ["HSE06 single point with band energies (13 atoms, 75 k-points, bands at 6 k-points, spin-polarised): 2.4 min on 16 vCPUs (Intel Xeon).", "HSE06 single point with band energies (13 atoms, 75 k-points, bands at 6 k-points, spin-polarised): 1.8 min on 32 vCPUs (Intel Xeon).", "PBEsol+U single point (13 atoms, 2×2×2 k-mesh, spin-polarised): 25 s on 4 vCPUs (Intel Xeon).", "PBEsol+U search for the lowest filling of the orbitals (13 atoms, 2×2×2 k-mesh, spin-polarised, light settings): 4.0 min on 4 vCPUs (Intel Xeon).", "PBEsol+U single point (13 atoms, 2×2×2 k-mesh, spin-polarised): 12 s on 4 vCPUs (Intel Xeon).", "Together these used 1.9 vCPU-hours."]}}